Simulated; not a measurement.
{"formula": "HfW2O8", "space_group": "P2_13", "property": "band gap under pressure", "method": {"name": "r²SCAN, from cells of slightly less and more volume with the shape and atoms relaxed, at 0 K", "program": "dft", "known_error": "In our tests of r²SCAN on nine mostly stiff crystals without moments, the gap's dE/d ln V was on average 1.0 eV from the measured one and its dE/dP 7 meV per GPa, though a soft crystal's error per GPa can be many times that."}, "notes": ["The slopes leave out spin–orbit coupling, which can change them.", "The remaining notes are on the crystal's structure and ground state.", "In a wide-gap oxide of Ti, V, Nb, Ta, Mo or W, the gap in r²SCAN is typically 0 to 15% below the measured edge of absorption, by our tests."], "values": {"gap_slope_with_pressure_meV_per_GPa": 12.4, "gap_slope_with_log_volume_eV": -1.28, "least_direct_gap_slope_with_log_volume_eV": -1.42, "hydrostatic_bulk_modulus_GPa": 103}, "measured": ["Measured: bulk modulus 69 GPa (α, 298 K)."], "structure": {"cell": {"a": 9.171}, "sites": [["Hf", "4a", 0.2515, 0.2515, 0.2515], ["W", "4a", 0.5912, 0.5912, 0.5912], ["W", "4a", 0.8509, 0.8509, 0.8509], ["O", "4a", 0.4834, 0.4834, 0.4834], ["O", "4a", 0.7418, 0.7418, 0.7418], ["O", "12b", 0.038, 0.8069, 0.8179], ["O", "12b", 0.0446, 0.3028, 0.1879]], "relaxed_in": "r²SCAN", "starting_structure": "a calculated one from the Materials Project"}, "ground_state": {"method": "r²SCAN", "program": "dft", "energy_above_hull_meV_per_atom": 40, "band_gap_eV": 4.4, "band_gap_with_spin_orbit_eV": 4.33, "magnetic_order": "none"}, "notes_on_the_results": {"notes": ["With 2% less and more volume (steps of 0.02 in ln V), and the shape and atoms relaxed, the pressure changes by +2.14 and −1.97 GPa, which is a bulk modulus of 103 GPa.", "The r²SCAN gap changes by +28 meV when squeezed and by −23 meV when stretched, so dE/d ln V is −1.28 eV and dE/dP is 12.4 meV per GPa.", "The least direct gap changes by +31 meV when squeezed and by −26 meV when stretched, so its dE/d ln V is −1.42 eV and its dE/dP is 13.8 meV per GPa."]}, "run_times": {"this_property": ["r²SCAN relaxation in a fixed cell, 3 runs (44 atoms, 54 k-points): from 74 s (2 steps) to 3.3 min (6 steps) on 16 vCPUs, summing to 6.2 min.", "r²SCAN single point with band energies, 3 runs (44 atoms, 3×3×3 k-mesh, bands at 8 k-points): 18 to 44 s each on 16 vCPUs (AMD EPYC), summing to 1.7 min.", "Together these used 2.1 vCPU-hours."]}}